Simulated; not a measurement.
{"fragment": "COOH", "formula": "CHO2", "covered_by": "CH2CHCH2*, 2 in the cell, or 1.8 a nm²", "face": "Ir(211)", "about": "Part of a network of reactions for the thermal atomic layer deposition of Ir on itself. The slab was cut from the crystal at rev-vdW-DF2's lattice (a = 3.859 Å), and is 8.5 Å thick, with its lowest 50% of atoms held. It has (111) terraces three atoms wide, between (100) steps. In rev-vdW-DF2's tests of this slab with Cl, CO and an adatom, a finer k-mesh than the energies' moved an energy of adsorption by up to 0.008 eV (0.4%), a wider cell (where the site was the same) by 0.009 eV (0.5%), and more held layers by 0.02 eV (1.2%), where the percentages are of those energies' mean size.", "method": "Plane-wave PAW DFT in our DFT code. rev-vdW-DF2 made the structures and vibrations, from starts that learned potentials proposed, and r²SCAN+rVV10, optB88-vdW and RPBE are single points on those structures. optB88-vdW is close kin to rev-vdW-DF2, so their agreement shows little. RPBE has no dispersion, so it binds large fragments too weakly, to the slab and to each other. A star marks what is adsorbed. Energies are electronic, with no zero-point energy unless they say so. PET-MAD ran with D3 dispersion. The slab is Ir72, with its lowest 36 atoms held, in a cell of 1.09 nm² by 25 Å, with a dipole correction. Its k-mesh is 2×2 shifted for structures and 3×3 shifted for energies, which are extrapolated from a Gaussian smearing of 0.2 eV. Each energy had a search for lower electronic states. rev-vdW-DF2's also tested for a magnet, and the other methods have spin only where it found one. In a bond or a structure the slab's atoms are marked (s) and the layer's (l), and z is from the slab's highest atom under the layer alone. Atoms count as bonded within 1.22 times the sum of their covalent radii plus 0.1 Å, and hollows of different stacking aren't told apart. Wavenumbers are with the slab held still, so by the reduced mass the stretch of a bond to one of its atoms is too low, by up to about half where that atom is much the lighter. The layer is held still too, so the stretch of a heavy atom's bond to one of its light atoms can be several times too low. The layer's copies are spectators, and whatever the equation names is added to them. Every structure has that same count, which stay whole on the slab but are arranged anew, and its energy is taken against the layer alone, as its own search arranged it, which needn't be the lowest way. What is added can squeeze the spectators into the rest of a small cell, which can cost more than on a wide face at this coverage. Only a metal atom that is added, bare or in a complex, may bond to spectators, and not if one of its ligands is their like. Any other bond to one counts as another species, and so as another step. Whether such a layer would form, or last at a process's temperature, isn't tested here.", "the_layer_alone_in_rev-vdW-DF2": {"copies_by_their_bonds": {"C to 1 Ir (×2); C to 2 Ir": 2}}, "known_errors": ["Against 9 binding energies of H, O and small molecules on Ru, Rh and Ir, derived from measurements, the mean absolute error was 0.33 eV (29% of the mean size) in rev-vdW-DF2, 0.49 (43%) in r²SCAN+rVV10, 0.33 (29%) in optB88-vdW and 0.29 (25%) in RPBE. In rev-vdW-DF2, all of them were too strong. RPBE's error is mostly that of NH₃ and two alkanes, which it binds too weakly or not at all. In rev-vdW-DF2, 7 differences between them of over 0.2 eV (0.61 on average) were 25% off, and 100% had the right sign. So rev-vdW-DF2 missed our pass mark (0.2 eV and 25%, with differences under 50% off and 85% right in sign). Trends between faces are barely tested. No measured case had a halogen, a precursor or a large ligand, or was on Mo or a compound.", "That check is of clean faces. Among spectators only two values were checked, water's binding among O on Ru and CO's barrier to burning among O on Rh (with 0.44 of a layer, against the measured 0.5), and the mean absolute error was 0.18 eV (20% of the mean size) in rev-vdW-DF2, 0.33 (37%) in r²SCAN+rVV10, 0.18 (21%) in optB88-vdW and 0.27 (30%) in RPBE. These are too few for a pass.", "A lower arrangement may exist. A fragment that is no step's reactant has seldom had such a start.", "Of 161 random states and tops on covered faces, a search twice as long from another seed found one lower by over 0.1 eV for 29 (18%), by 1.12 eV at most, and only a higher one for 25. It found one for 1 of the 2 that had none.", "In 14 random cases with no spin in the narrower cells, VASP's r²SCAN+rVV10 gave the saddles' heights over their two ends within 0.008 eV of this program's on average (1.0% of their mean size), and 0.04 eV at worst."], "search": "The learned potential PET-MAD relaxed 68 starts, and then 32 changes to the lowest. Some were set aside, as it broke up (4 starts); a spectator broke up (2 starts); it bonded to a spectator (2 starts). Another learned potential relaxed the lowest again. DFT relaxed 4 of the proposed structures.", "reaction": "2 H2O(g) + CH4(g) → COOH* + 3.5 H2(g)", "its_energy_eV": {"covered": {"rev-vdW-DF2": 0.7, "r²SCAN+rVV10": 0.79, "optB88-vdW": 0.62, "RPBE": 1.53, "range": "0.91 eV, 100% of their mean size (0.17 eV without RPBE)", "signs": "agree"}, "clean": {"rev-vdW-DF2": 0.61, "r²SCAN+rVV10": 0.66, "optB88-vdW": 0.56, "RPBE": 1.33}}, "rise_from_the_clean_face_eV": {"rev-vdW-DF2": 0.09, "r²SCAN+rVV10": 0.14, "optB88-vdW": 0.06, "RPBE": 0.2, "range": "0.14 eV, 114% of their mean size (0.08 eV without RPBE)", "signs": "agree"}, "in_rev-vdW-DF2": {"bonded": "O to 1 Ir; C to 1 Ir", "bonded_on_the_clean_face": "O to 1 Ir; C to 1 Ir", "bonds_to_the_slab_Å": {"O1–Ir(s)": [2.12], "C2–Ir(s)": [1.98]}, "own_bonds_Å": {"O1–C2": 1.28, "C2–O3": 1.35, "O3–H4": 0.98}, "bader_charge_e": -0.41, "bader_charges_e": {"O1": -1.09, "C2": 1.19, "O3": -1.08, "H4": 0.56}, "work_function_eV": {"the_layer_alone": 4.35, "with_it": 4.3}, "wavenumbers_cm-1": "51 118 187 291 383 452 625 691 1082 1255 1361 3511", "to_the_nearest_spectators_Å": ["O3–H(l) 2.24", "O1–H(l) 2.41"], "structure_Å": "O1 0.00 0.00 1.96; C2 1.04 -0.73 1.79; O3 1.86 -0.83 2.85; H4 1.48 -0.28 3.57; Ir(s) -0.69 0.18 -0.03; Ir(s) 1.40 -1.52 0.01; H(l) 2.69 -2.89 2.61; H(l) -1.85 1.44 2.55"}, "run_times": ["a search for a fragment's layers with the learned potential PET-MAD (136 atoms): 4,141 s on 16 vCPUs (AMD EPYC).", "anneals by molecular dynamics, and relaxations with a learned potential, and not DFT (88 atoms): 62 s on one shared H100.", "relaxations with a learned potential, and not DFT, 2 runs (88 to 92 atoms): 2 s each on one shared H100.", "rev-vdW-DF2 relaxation of a slab in our DFT code, 8 runs (88 to 92 atoms): 135 to 250 s each on 16 vCPUs (AMD EPYC, Intel Xeon).", "rev-vdW-DF2 single point on a slab in our DFT code, with a search for lower electronic states, 4 runs (88 to 92 atoms): 65 to 674 s each on 16 vCPUs (AMD EPYC, Intel Xeon).", "a search for a fragment's poses with the learned potential PET-MAD (76 atoms): 572 s on 16 vCPUs (AMD EPYC).", "a search for a fragment's poses among spectators with the learned potential PET-MAD (92 atoms): 631 s on 16 vCPUs (Intel Xeon).", "r²SCAN+rVV10 single point on a slab in our DFT code, with a search for lower electronic states, 2 runs (88 to 92 atoms): 161 to 243 s each on 16 vCPUs (AMD EPYC).", "optB88-vdW single point on a slab in our DFT code, with a search for lower electronic states, 2 runs (88 to 92 atoms): 52 to 123 s each on 16 vCPUs (AMD EPYC, Intel Xeon).", "RPBE single point on a slab in our DFT code, with a search for lower electronic states, 2 runs (88 to 92 atoms): 40 to 60 s each on 16 vCPUs (AMD EPYC, Intel Xeon).", "rev-vdW-DF2 force constants of an adsorbate by finite differences in our DFT code (92 atoms): 628 s on 16 vCPUs (AMD EPYC)."]}